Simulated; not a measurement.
{"formula": "Na2CePa2Se6", "space_group": "C2/m", "property": "band gap", "method": {"name": "HSE06, without phonons or spin–orbit coupling", "program": "dft", "known_error": "In our tests HSE06 and r²SCAN disagreed on which magnets are half-metals, as on Co₂MnSi and Co₂FeSi, and we have no test of one spin's gap against measurement."}, "notes": ["HSE06 exaggerates a metal's splitting of the spins, and can make a half-metal of one that really has no such gap, or no moments.", "The calculation keeps the crystal's symmetry, so it could miss a gap that needs orbitals or charges to order, or atoms to pair.", "The remaining notes are on the crystal's structure and ground state.", "Few compounds of Pa have been made, so a missing competing phase is likelier than usual.", "r²SCAN leaves the 4f electron of trivalent Ce at the Fermi level, which can make an insulator a metal. A partly filled 4f shell has several states in r²SCAN, and a calculation can end in one that is up to 0.1 eV per atom above the lowest.", "A partly filled 5f shell has several states in r²SCAN, and a calculation can end in one that is up to 0.1 eV per atom above the lowest, with another gap and another ranking of the magnetic orders.", "r²SCAN puts the filled 5f levels of protactinium too high and the empty ones too low, which can close a gap, and then makes its magnetic order unreliable.", "r²SCAN+rVV10 can give a metal moments that are too large, or that the real one lacks, and can choose the wrong order."], "caution": "The crystal's structure or ground state is in some doubt; see the notes after the results.", "values": {"band_gap_eV": 0.0, "gap_of_one_spin_eV": 3.09}, "structure": {"cell": {"a": 7.324, "b": 12.691, "c": 7.233, "beta": 109.21}, "sites": [["Na", "4g", 0, 0.1658, 0], ["Ce", "2c", 0, 0, 0.5], ["Pa", "4h", 0, 0.3387, 0.5], ["Se", "4i", 0.2584, 0, 0.2569], ["Se", "8j", 0.2452, 0.174, 0.7331]], "relaxed_in": "r²SCAN+rVV10", "starting_structure": "a calculated one from the Alexandria database"}, "ground_state": {"method": "r²SCAN+rVV10", "program": "dft", "energy_above_hull_meV_per_atom": 73, "band_gap_eV": 0.0, "band_gap_with_spin_orbit_eV": 0.0, "magnetic_order": "ferromagnetic", "kind_of_order_is_decided_in_this_method": false}, "notes_on_the_results": {"notes": ["The valence and conduction bands overlap, by at least 0.13 eV.", "It is a half-metal in HSE06: the minority spin has a gap of 3.09 eV, with the Fermi level about 2.8 eV above the gap's lower edge.", "In r²SCAN+rVV10 it is a half-metal too.", "The remaining notes are on the crystal's structure and ground state.", "The ground state's moments on protactinium are the spins alone, without the orbital moments that spin–orbit coupling brings. The real moments on protactinium, and their order, may be quite different, or they may vanish.", "The magnetic order is undecided, since the lowest states are too close to rank with confidence.", "Spin–orbit coupling takes the ground state's density of states at the Fermi level from 0.25 to 0.36 per eV per atom."]}, "run_times": {"this_property": ["HSE06 single point with band energies, with its SCF unconverged, 2 runs (11 atoms, 60 k-points, bands at 6 k-points, spin-polarised): 5.4 to 6.3 min each on 16 vCPUs (Intel Xeon).", "HSE06 single point with band energies, with its SCF unconverged, 4 runs (11 atoms, 60 k-points, bands at 6 k-points, spin-polarised): 3.5 to 7.8 min each on 32 vCPUs (Intel Xeon), summing to 20 min.", "PBEsol+U single point, 3 runs (11 atoms, 8 k-points, spin-polarised): 26 s to 4.1 min each on 4 vCPUs (Intel Xeon), summing to 5.5 min.", "PBEsol+U search for the lowest filling of the orbitals (11 atoms, 8 k-points, spin-polarised, light settings): 1.9 min on 4 vCPUs (Intel Xeon).", "HSE06 single point with band energies (11 atoms, 60 k-points, bands at 6 k-points, spin-polarised): 14 min on 32 vCPUs (Intel Xeon).", "Together these used 22 vCPU-hours."]}}